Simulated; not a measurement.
{"material": "amorphous Ge₂₇Sb₇Se₅₆Te₁₀", "family": "infrared chalcogenide glasses", "design": {"base": "Se", "second": "Ge", "second_percent": 27, "third": "Te", "third_percent": 10, "fourth": "Sb", "fourth_percent": 7}, "nominal_atomic_percent": {"Ge": 27.0, "Sb": 7.0, "Se": 56.0, "Te": 10.0}, "method": "One cell of this glass, which learned potentials quenched from the melt and DFT then relaxed. One cell's values scatter about the glass's. The melts were cooled under a load, which was chosen to bring six trial glasses near their measured densities. So fast a quench leaves more disorder than a real glass has, and the composition may really crystallise or unmix. VASP then calculated the cells in r²SCAN+rVV10 at one k-point, without spin. A cell counts as relaxed if no force is over 0.15 eV/Å. A learned potential proposes how the ions follow a strain or a field, and directions in which it slides are pinned. That can leave one cell's modulus a fifth too high. The moduli are Voigt's averages, an upper bound. Neighbours are counted within 0.4 Å of the sum of their covalent radii but not across four-membered rings, and their means are over the atoms. The mean bond length averages each kind of bond's median. The formation energy is from the elements' crystals and molecules, whose runs had their own cutoff and k-meshes, with no correction. The electrons' responses are plain r²SCAN's. The spectrum is of independent electrons on a finer mesh, with the empty bands raised by HSE06's shift. Tauc's line is fitted where α is 100,000 to 400,000 per cm. The index is at 1550 nm, from that spectrum alone. The index leaves out the defects' absorption, below the Tauc gap or under 0.25 eV in r²SCAN. A nearly gapless cell's index can be a fifth from the others'.", "check_against_measurements": {"summary": "Against measurements on chalcogenide films and glasses, this method's mean error, and its root-mean-square error in a change, were: density 3% low and 4% (32 cases, and 1 with no value); Young's modulus 14% low and 20% (32 cases); index 7% high and 11% (18 cases); dielectric constant κ 4% high and 24% (8 cases, and 2 with no value); Tauc gap 22% low and 29% (27 cases). Over amorphous materials of all sorts, they were 1% high and 2% for 50 bond lengths, and 1% high and 13% for 53 coordination numbers. Between like materials the Tauc gap did no better than predicting no change. There were too few cases to judge dielectric constant κ. No formation energy or thermal conductivity was compared.", "properties": {"density": {"bar": "met", "least_change_taken_as_resolved": "10%"}, "Young's modulus": {"bar": "missed, with an error in a change of 20%, against a bar of 13% and 44% for predicting no change", "least_change_taken_as_resolved": "22%"}, "refractive index": {"bar": "missed, with an error in a change of 11%, against a bar of 3.5% and 22% for predicting no change", "least_change_taken_as_resolved": "13%"}, "mean bond length": {"bar": "missed, with an error in a change of 2.7% among films, against a bar of 2% and 22% for predicting no change", "least_change_taken_as_resolved": "4%"}, "mean coordination number": {"bar": "missed, with an error in a change of 13% (15% among films), against a bar of 10% and 69% for predicting no change", "least_change_taken_as_resolved": "17%"}}, "failed": {"Tauc gap, between like materials": "an error in a change of 29%, against a bar of 9% and 24% for predicting no change"}}, "atoms_in_the_cell": {"Ge": 27, "Sb": 6, "Se": 55, "Te": 10}, "density_g_per_cm3": 4.52, "youngs_modulus_gpa": 17.953, "mean_coordination": 2.592, "mean_bond_length_angstrom": 2.454, "formation_energy_ev_per_atom": -0.154, "static_dielectric_constant": 10.039, "refractive_index": 2.782, "tauc_gap_ev": 1.193, "bulk_modulus_gpa": 12.535, "shear_modulus_gpa": 7.117, "electronic_dielectric_constant": 7.287, "hse06_gap_between_levels_at_gamma_ev": 1.295, "failures": [], "structure_from_the_learned_potential": {"cubic_cell_side_angstrom": 14.407, "positions_angstrom": {"Ge": [[2.472, 13.756, 11.227], [6.169, 4.055, 1.536], [8.621, 13.955, 9.875], [1.138, 13.473, 6.574], [13.441, 6.85, 1.601], [13.724, 12.179, 1.482], [0.654, 2.341, 12.117], [4.762, 10.901, 5.882], [12.662, 4.991, 12.859], [1.428, 7.338, 7.7], [9.233, 3.912, 13.305], [7.244, 7.921, 5.48], [9.031, 5.751, 6.613], [3.374, 13.551, 3.89], [5.991, 2.014, 4.572], [8.688, 10.751, 11.654], [13.905, 7.448, 10.092], [6.237, 0.067, 7.436], [5.841, 9.135, 13.29], [11.175, 10.884, 3.01], [9.521, 1.898, 1.459], [7.264, 2.252, 10.625], [3.691, 1.952, 10.306], [8.79, 9.541, 0.757], [0.693, 6.887, 4.18], [5.743, 9.55, 2.476], [5.998, 0.666, 2.378]], "Sb": [[4.975, 11.561, 9.691], [0.497, 9.105, 13.503], [1.705, 4.072, 6.845], [12.423, 14.404, 3.584], [5.661, 8.746, 9.447], [11.673, 3.917, 6.515]], "Se": [[8.045, 12.805, 7.924], [12.805, 2.952, 11.673], [5.445, 13.125, 5.25], [10.285, 5.037, 8.464], [11.329, 12.539, 1.237], [7.404, 11.152, 1.898], [4.51, 13.253, 1.812], [4.616, 7.932, 11.719], [0.27, 14.404, 11.845], [9.634, 4.22, 4.933], [9.579, 7.939, 5.882], [7.588, 7.774, 14.152], [0.14, 6.255, 12.08], [8.694, 4.306, 1.283], [11.397, 2.298, 2.856], [13.527, 10.688, 3.342], [7.723, 1.483, 6.013], [10.455, 5.716, 12.341], [1.832, 4.83, 4.379], [1.368, 7.253, 1.918], [3.907, 9.921, 3.916], [6.689, 6.047, 6.869], [0.907, 11.603, 14.29], [3.856, 0.889, 12.43], [1.55, 12.197, 4.486], [6.745, 0.035, 11.273], [5.48, 3.114, 9.258], [6.738, 7.485, 3.183], [4.737, 5.745, 0.69], [1.227, 8.609, 5.713], [10.123, 12.595, 11.042], [10.222, 8.736, 2.437], [10.174, 10.335, 13.44], [3.237, 10.981, 7.656], [1.921, 3.517, 10.427], [2.993, 0.088, 9.02], [9.36, 1.824, 9.582], [13.809, 6.098, 8.116], [12.071, 8.84, 10.596], [4.259, 9.433, 0.614], [14.372, 0.034, 1.859], [12.73, 4.715, 0.818], [6.086, 4.28, 3.872], [3.287, 5.89, 7.807], [12.653, 8.569, 0.212], [6.856, 10.023, 6.516], [12.751, 6.755, 3.879], [6.531, 11.335, 12.536], [8.321, 14.397, 2.247], [13.483, 10.398, 11.689], [1.358, 8.815, 9.526], [10.025, 1.689, 13.544], [5.591, 2.047, 0.514], [2.942, 11.455, 11.391], [7.21, 4.104, 12.116]], "Te": [[3.782, 2.079, 6.19], [11.831, 10.551, 6.77], [14.014, 1.35, 5.62], [2.468, 1.595, 3.76], [3.599, 4.688, 13.082], [1.565, 3.301, 14.371], [10.058, 11.888, 5.149], [11.675, 1.194, 7.212], [8.429, 8.819, 9.957], [13.526, 12.337, 7.942]]}}, "structure_relaxed_by_dft": {"cubic_cell_side_angstrom": 14.507, "positions_angstrom": {"Ge": [[2.52, 13.91, 11.108], [6.165, 3.911, 1.463], [8.613, 13.944, 9.942], [0.993, 13.745, 6.54], [13.585, 6.955, 1.63], [13.853, 12.259, 1.653], [0.694, 2.374, 12.081], [4.751, 10.991, 5.975], [12.846, 5.107, 12.957], [1.278, 7.441, 7.862], [9.429, 3.953, 13.241], [7.213, 7.911, 5.583], [9.057, 5.729, 6.743], [3.503, 13.725, 4.054], [6.259, 1.678, 4.533], [8.634, 10.822, 11.864], [13.895, 7.687, 10.255], [6.936, 0.33, 7.219], [5.837, 9.165, 13.488], [11.261, 10.886, 3.077], [9.536, 1.776, 1.173], [7.305, 2.254, 10.601], [3.729, 2.032, 10.225], [8.793, 9.543, 0.883], [0.706, 6.945, 4.269], [5.695, 9.556, 2.596], [6.15, 0.566, 2.261]], "Sb": [[4.982, 11.618, 9.726], [0.533, 9.304, 13.699], [1.595, 4.093, 6.926], [12.266, 14.501, 3.585], [5.63, 8.763, 9.61], [11.822, 4.063, 6.736]], "Se": [[8.112, 12.734, 8.013], [12.985, 3.125, 11.649], [5.473, 13.22, 5.425], [10.287, 5.069, 8.65], [11.485, 12.5, 1.248], [7.401, 11.127, 2.052], [4.484, 13.334, 1.908], [4.643, 7.94, 11.894], [0.299, 0.036, 11.706], [9.74, 4.142, 5.156], [9.56, 7.927, 5.964], [7.594, 7.794, 14.338], [0.155, 6.473, 12.197], [8.723, 4.148, 1.08], [11.238, 2.238, 2.742], [13.602, 10.795, 3.549], [8.363, 0.781, 5.314], [10.642, 5.835, 12.41], [1.955, 4.983, 4.506], [1.402, 7.396, 2.014], [3.857, 10.039, 4.009], [6.692, 5.989, 6.915], [1.007, 11.735, 0.101], [3.853, 0.969, 12.346], [1.616, 12.396, 4.578], [6.748, 0.062, 11.305], [5.524, 3.314, 9.354], [6.583, 7.458, 3.329], [4.743, 5.653, 0.708], [1.115, 8.684, 5.844], [10.07, 12.67, 11.278], [10.304, 8.718, 2.49], [10.124, 10.42, 13.659], [3.218, 11.065, 7.755], [1.932, 3.588, 10.404], [3.131, 0.153, 8.907], [9.261, 1.695, 9.354], [13.685, 6.346, 8.304], [12.125, 9.106, 10.9], [4.244, 9.405, 0.709], [14.378, 0.032, 2.04], [12.865, 4.83, 0.817], [6.503, 4.006, 3.759], [3.093, 5.958, 8.013], [12.792, 8.729, 0.306], [6.81, 10.009, 6.636], [12.857, 6.766, 3.89], [6.476, 11.385, 12.733], [8.316, 14.272, 1.435], [13.608, 10.63, 11.903], [1.256, 9.014, 9.645], [10.36, 1.792, 13.426], [5.426, 1.97, 0.467], [2.945, 11.608, 11.415], [7.413, 4.149, 12.019]], "Te": [[4.025, 2.531, 6.348], [11.833, 10.553, 6.798], [13.948, 1.447, 5.457], [2.816, 1.729, 3.995], [3.616, 4.712, 13.144], [1.574, 3.235, 14.367], [10.056, 11.857, 5.187], [12.077, 1.353, 7.519], [8.391, 8.912, 10.122], [13.558, 12.45, 7.832]]}}, "run_times": ["melt and quench on a learned NEP in LAMMPS, and an anneal on PET-MAD-S 1.6, 6 runs (98 to 102 atoms): 1,030 to 1,077 s each on 4 vCPUs (AMD EPYC).", "r²SCAN+rVV10 relaxation in VASP, 6 runs (98 to 102 atoms): 949 to 1,748 s each on 16 vCPUs (AMD EPYC, Intel Xeon).", "r²SCAN response to a field in VASP, 4 runs (98 to 102 atoms): 1,381 to 2,532 s each on 16 vCPUs (AMD EPYC, Intel Xeon).", "r²SCAN+rVV10 force constants in VASP, 4 runs (98 to 102 atoms): 379 to 595 s each on 16 vCPUs (AMD EPYC, Intel Xeon).", "r²SCAN+rVV10 elastic constants in VASP, 6 runs (98 to 102 atoms): 771 to 1,339 s each on 16 vCPUs (AMD EPYC).", "HSE06 levels in VASP, 4 runs (98 to 102 atoms): 203 to 320 s each on 16 vCPUs (AMD EPYC, Intel Xeon).", "r²SCAN optical spectrum in VASP, 4 runs (98 to 102 atoms): 357 to 1,023 s each on 16 vCPUs (AMD EPYC, Intel Xeon)."]}